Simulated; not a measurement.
{"formula": "Rb2KAg3Bi2", "space_group": "R-3m", "property": "spin–orbit splittings at the band edges", "method": {"name": "r²SCAN with spin–orbit coupling", "program": "dft", "known_error": "In our tests on 11 semiconductors with no atom heavier than tellurium, r²SCAN's split-off energies were typically 5% under the measured ones (in Carrier and Wei, arXiv:cond-mat/0403409), while its gaps are usually too narrow, and its spin splittings have had only one test against measurement (Sakano et al., arXiv:1205.3005)."}, "notes": ["The bands, and so the gap, were made self-consistent with spin–orbit coupling, with no atom moved.", "The crystal has an inversion, which with time reversal keeps every level twofold, so no band's spins are split.", "Coordinates of k are in the reciprocal axes of the conventional cell.", "The remaining notes are on the crystal's structure and ground state.", "The gap in r²SCAN+rVV10 is typically 20 to 30% too narrow, by our tests.", "With spin–orbit coupling a gap in r²SCAN+rVV10 is usually too narrow, so it needn't be nearer the real one than the gap without."], "structure": {"cell": {"a": 6.319, "c": 23.05}, "sites": [["Rb", "6c", 0, 0, 0.4162], ["K", "3a", 0, 0, 0], ["Ag", "9d", 0.5, 0, 0.5], ["Bi", "6c", 0, 0, 0.2587]], "relaxed_in": "r²SCAN+rVV10", "starting_structure": "a calculated one from the Open Quantum Materials Database"}, "values": {"r²SCAN_gap_without_the_coupling_eV": 1.34, "r²SCAN_gap_with_the_coupling_eV": 1.09, "valence_top_at": "zone-boundary point k = (0, 0.5, 1)", "conduction_bottom_at": "zone-boundary point k = (0, 0, 1.5)", "valence_spin_splitting_meV": 0, "valence_spin_splitting_coefficient_α_eV_Å": 0, "conduction_spin_splitting_meV": 0, "conduction_spin_splitting_coefficient_α_eV_Å": 0}, "ground_state": {"method": "r²SCAN+rVV10", "program": "dft", "energy_above_hull_meV_per_atom": 29, "magnetic_order": "none"}, "notes_on_the_results": {"notes": ["Without the coupling, neither edge is a threefold level that lies clear of the other bands, so no split-off energy is given."]}, "run_times": {"this_property": ["r²SCAN single point, 2 runs (8 atoms): 8 s (49 k-points) and 26 s (196 k-points) on 4 vCPUs (Intel Xeon).", "r²SCAN single point with band energies, 2 runs (8 atoms, 49 k-points): 11 s (bands at 30 k-points) and 30 s (bands at 49 k-points) on 4 vCPUs (Intel Xeon).", "r²SCAN+SOC single point with band energies (8 atoms, 49 k-points, with a search for the band edges over many further k-points): 11 s on 16 vCPUs (Intel Xeon).", "Together these used 7.9 vCPU-minutes."]}}